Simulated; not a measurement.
{"formula": "AgPuO4", "space_group": "C2/m", "property": "orbital make-up of the electronic states", "method": {"name": "r²SCAN+U (U = 1 eV on Pu), with Löwdin's projections of the states", "program": "dft", "known_error": "We haven't tested it with a U on an f shell, and without a U another choice of orbitals often changes a share by 10 to 60% of itself, and typically moves a centre by 0.1 eV, or by 0.3 for an early metal's d and 0.7 for a metal's p."}, "notes": ["The DFT code projects the states on free atoms' orbitals, made orthogonal by Löwdin's method, and our own script averages over energy, so counts and shares are approximate.", "A shell's centre is the mean energy of the middle 80% of its filled states, over all its element's atoms, and its marks are the means around their 10% and 90% points. Its count includes its share of the bonds, so a formally empty shell has one too.", "What a shell has below the lowest energy that is counted, as in the 2s bands of N, O and F, is left out, so its count can be short.", "Energies are from the Fermi level, and states are counted down to −12 eV. A shell may have gaps between its marks, so its centre is a mean and needn't be a level. Weight in a distant band can pull a mark far out, and the centre too.", "The U lowers the filled states of the shell that it acts on and raises the empty ones, so these figures depend on its size.", "In reality the 5f states of Pu are much changed by spin–orbit coupling and by correlation, which are left out, so their figures are only a rough guide.", "Densities of states are of both spins, and are converged to about 5%, except beside narrow peaks and in dips. Those at the Fermi level are averaged over about 0.1 eV, so beside a steep edge they take in its tail.", "The rest of the states lies in shells that aren't named, such as most elements' outer s, or in no orbital, as between the atoms. Most metals' empty p shells aren't projected on, so their neighbours' counts and shares take in part of that weight.", "The d shell of Pu is wide enough to take in part of the neighbours' states, so its weight in the filled states and at the Fermi level can be too high.", "The remaining notes are on the crystal's structure and ground state.", "r²SCAN+U can choose the wrong magnetic order, or give one to a crystal that really has none."], "caution": "The crystal's structure or ground state is in some doubt; see the notes after the results.", "values": {"filled_shells": {"Ag 4d": {"electrons_per_atom": 9.5, "centre_eV": -2.85, "lower_mark_eV": -4.9, "upper_mark_eV": -1.1}, "Pu 6d": {"electrons_per_atom": 1.5, "centre_eV": -4.3, "lower_mark_eV": -5.5, "upper_mark_eV": -2.0}, "Pu 5f": {"electrons_per_atom": 4.8, "centre_eV": -2.48, "lower_mark_eV": -4.3, "upper_mark_eV": -0.9}, "O 2p": {"electrons_per_atom": 4.5, "centre_eV": -3.37, "lower_mark_eV": -5.2, "upper_mark_eV": -1.2}}, "states_at_the_fermi_level_per_eV_per_atom": 0.16, "mean_states_per_eV_per_atom_in_ranges_from_the_fermi_level": {"−1.5 to 0 eV": 0.67, "−0.3 to 0 eV": 0.31, "0 to 0.3 eV": 0.22, "0 to 1.5 eV": 0.31}, "shares_at_the_fermi_level_percent": {"O 2p": 39, "Ag 4d": 31, "Pu 5f": 21, "Pu 6d": 2, "the rest": 7}, "states_at_the_fermi_level_per_eV_per_atom_of_its_element": {"Ag 4d": 0.29, "Pu 6d": 0.016, "Pu 5f": 0.2, "O 2p": 0.091}}, "structure": {"cell": {"a": 6.769, "b": 7.027, "c": 3.522, "beta": 91.5}, "sites": [["Ag", "2a", 0, 0, 0], ["Pu", "2d", 0, 0.5, 0.5], ["O", "4h", 0, 0.2385, 0.5], ["O", "4i", 0.3092, 0, 0.0044]], "relaxed_in": "r²SCAN+U (U = 1 eV on Pu)", "starting_structure": "a calculated one from the Alexandria database"}, "ground_state": {"method": "r²SCAN+U", "program": "dft", "energy_above_hull_meV_per_atom": 138, "magnetic_order": "antiferromagnetic"}, "notes_on_the_results": {"notes": ["Within 1.5 eV of the Fermi level the density of states, per eV and atom and averaged over about 0.1 eV, is highest (1.40) at −1.30 eV. Within 1.5 eV of the Fermi level it is lowest (0.15) at +1.00 eV.", "The remaining notes are on the crystal's structure and ground state.", "The ground state's moments on plutonium are the spins alone, without the orbital moments that spin–orbit coupling brings. The real moments on plutonium, and their order, may be quite different, or they may vanish.", "The electrons with a U may settle in several states, and this is the lowest that a search found in this cell. An order of f orbitals can distort a crystal far more here than it really does.", "The crystal comes out as a metal with its U, which suits insulators: a U favours moments, and an order of charges or orbitals that would open a gap can be missed.", "Spin–orbit coupling takes the ground state's density of states at the Fermi level from 0.16 to 0.19 per eV per atom."]}, "run_times": {"this_property": ["r²SCAN+U single point with density of states (24 atoms, 150 k-points, 10×10×10 k-mesh for the density of states, spin-polarised): 3.3 min on 16 vCPUs (Intel Xeon)."]}}